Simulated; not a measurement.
{"formula": "Ta2PdSe2S4", "space_group": "C2/m", "property": "Bader charges", "method": {"name": "r²SCAN+rVV10, with Bader's analysis of the density", "program": "our DFT code", "known_error": "In our tests on over 100 crystals, our DFT code's and VASP's mean charges of an element differed by 0.01 e in the median, and by about 0.3 e at most, in perchlorates, where our DFT code's match a calculation with all the electrons."}, "notes": ["Sites are numbered by element in the order of the structure's list, and are given only where an element's atoms differ by 0.05 e or more.", "A Bader charge is not an oxidation state: in a salt it's usually smaller, and in an alloy it also counts how the atoms share the space.", "Our own script averages the atoms' charges, and gives any maximum of the density on a bond between two like atoms of a non-metal or metalloid to those atoms.", "Electrons between the atoms, as in an electride, count as an atom's unless the density has a maximum there.", "The values leave out spin–orbit coupling."], "caution": "The crystal's structure or ground state is in some doubt; see the notes after the results.", "structure": {"cell": {"a": 12.258, "b": 3.327, "c": 10.429, "beta": 118.7}, "sites": [["Pd", "2a", 0, 0, 0], ["Ta", "4i", 0.3116, 0, 0.7005], ["Se", "4i", 0.2283, 0, 0.1337], ["S", "4i", 0.0183, 0, 0.234], ["S", "4i", 0.3398, 0, 0.4681]], "relaxed_in": "r²SCAN+rVV10", "starting_structure": "a calculated one from the Open Quantum Materials Database"}, "values": {"mean_charges_e": {"Pd": 0.21, "Ta": 2.04, "Se": -0.55, "S": -0.8}, "charges_of_unlike_sites_e": {"S1": -0.74, "S2": -0.86}, "mean_basin_volumes_Å3": {"Pd": 17.9, "Ta": 12.1, "Se": 25.2, "S": 23.5}}, "ground_state": {"method": "r²SCAN+rVV10", "program": "our DFT code", "energy_above_hull_meV_per_atom": 12, "magnetic_order": "none"}, "notes_on_the_results": {"notes": ["The remaining notes are on the crystal's structure and ground state.", "The crystal lies 12 meV per atom above another structure of this formula, one from OQMD in space group C2/m too but with its atoms arranged differently.", "The ground state's bands, in r²SCAN+rVV10, touch or overlap only slightly, and that functional can close a real gap."]}, "run_times": {"this_property": ["Our DFT code, r²SCAN+rVV10 single point with Bader charges (9 atoms, 480 k-points): 15 s on 16 vCPUs (Intel Xeon)."]}}